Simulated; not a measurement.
{"formula": "HfPtGa", "space_group": "P-62m", "property": "plasma frequency and Fermi velocity", "method": {"name": "r²SCAN", "program": "The DFT code and BoltzTraP2 26.3.1", "known_error": "In our tests on 28 metals, its plasma frequencies missed the measured ones by 13% in the median and were mostly too high, most of all in the magnets Fe and FeSn, at 1.7 and 2.6 times the measured."}, "notes": ["BoltzTraP2 interpolated the bands from 294 irreducible k-points. The sums over the Fermi surface are at 300 K, without spin–orbit coupling. The plasma frequency is Drude's, unscreened. All electrons are taken to have one mean free path λ, which isn't calculated. Correlations that make electrons heavier are left out."], "caution": "Some of these results are doubtful; see the notes after them.", "structure": {"cell": {"a": 7.113, "c": 3.547}, "sites": [["Hf", "3f", 0.3953, 0, 0], ["Pt", "1a", 0, 0, 0], ["Pt", "2d", "1/3", "2/3", 0.5], ["Ga", "3g", 0.7343, 0, 0.5]], "relaxed_in": "r²SCAN", "starting_structure": "a calculated one from the Alexandria database"}, "values": {"plasma_frequency_eV": 3.37, "rms_fermi_velocity_1e5_m_per_s": 6.38, "resistivity_times_mean_free_path_1e-16_ohm_m2": 27.8, "lowest_plasma_frequency_eV": 0.74, "highest_plasma_frequency_eV": 5.74, "resistivity_times_mean_free_path_along_best_axis_1e-16_ohm_m2": 9.57, "resistivity_times_mean_free_path_along_worst_axis_1e-16_ohm_m2": 591}, "ground_state": {"method": "r²SCAN", "program": "dft", "energy_above_hull_meV_per_atom": 12, "magnetic_order": "none"}, "notes_on_the_results": {"notes": ["The plasma frequency is 0.74 eV in the ab plane and 5.74 along c, with a root mean square of 3.37. On their own k-mesh, these sums have 0.18 states per eV and atom at the Fermi level.", "The resistivity times λ is 591 × 10⁻¹⁶ Ω m² in the ab plane and 9.57 along c, with a harmonic mean of 27.8.", "Its free electrons move almost only along one direction. Such a metal often opens a gap by a Peierls distortion, which needs a larger cell or less symmetry than the relaxation allows.", "The remaining notes are on the crystal's structure and ground state.", "The crystal lies 12 meV per atom above another structure of this formula, one from the Materials Project in space group P-62c."]}, "run_times": {"this_property": ["r²SCAN single point with band energies, 2 runs (9 atoms, 396 k-points): 20 s (bands at 56 k-points) and 28 s (bands at 120 k-points) on 4 vCPUs (Intel Xeon).", "r²SCAN single point with band energies, 3 runs (9 atoms, 396 k-points): from 13 s (bands at 294 k-points) to 22 s (bands at 320 k-points) on 16 vCPUs (AMD EPYC), summing to 56 s.", "BoltzTraP2, band interpolation and Boltzmann transport, 3 runs (9 atoms, 5 bands): from 3 s (56 irreducible k-points) to 4 s (294 irreducible k-points) on 4 vCPUs (AMD EPYC), summing to 10 s.", "Together these used 19 vCPU-minutes."]}}